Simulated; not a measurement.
{"formula": "Na2CuZnF8", "space_group": "Cmmm", "property": "orbital make-up of the electronic states", "method": {"name": "r²SCAN, with Löwdin's projections of the states", "program": "our DFT code", "known_error": "In our tests on 61 crystals, our DFT code and VASP agreed within 0.05 eV on a centre and 1 point on a share nine times in ten, but another choice of orbitals often changes a share by 10 to 60% of itself, and typically moves a centre by 0.1 eV, or by 0.3 for an early metal's d and 0.7 for a metal's p."}, "notes": ["Our DFT code projects the states on free atoms' orbitals, made orthogonal by Löwdin's method, and our own script averages over energy, so counts and shares are approximate.", "A shell's centre is the mean energy of the middle 80% of its filled states, over all its element's atoms, and its marks are the means around their 10% and 90% points. Its count includes its share of the bonds, so a formally empty shell has one too.", "What a shell has below the lowest energy that is counted, as in the 2s bands of N, O and F, is left out, so its count can be short.", "In our tests against measurement (in arXiv:1505.05245 and arXiv:2007.11150), r²SCAN put the d states of Zn and Cd 1.6 to 3.2 eV too high.", "Energies are from the Fermi level, and states are counted down to −12 eV, or −17 for Zn 3d. A shell may have gaps between its marks, so its centre is a mean and needn't be a level. Weight in a distant band can pull a mark far out, and the centre too.", "Densities of states are of both spins, and are converged to about 5%, except beside narrow peaks and in dips. Those at the Fermi level are averaged over about 0.1 eV, so beside a steep edge they take in its tail.", "The rest of the states lies in shells that aren't named, such as most elements' outer s, or in no orbital, as between the atoms. Most metals' empty p shells aren't projected on, so their neighbours' counts and shares take in part of that weight.", "The remaining notes are on the crystal's structure and ground state.", "Without a U, r²SCAN can turn an insulating oxide or halide with moments into a metal.", "r²SCAN can give a metal moments that are too large, or that the real one lacks, and can choose the wrong order."], "caution": "The crystal's structure or ground state is in some doubt; see the notes after the results.", "values": {"filled_shells": {"Cu 3d": {"electrons_per_atom": 8.6, "centre_eV": -3.76, "lower_mark_eV": -5.6, "upper_mark_eV": -1.1}, "Zn 3d": {"electrons_per_atom": 9.7, "centre_eV": -4.34, "lower_mark_eV": -5.2, "upper_mark_eV": -1.8}, "F 2p": {"electrons_per_atom": 5.7, "centre_eV": -2.03, "lower_mark_eV": -4.5, "upper_mark_eV": -0.8}}, "states_at_the_fermi_level_per_eV_per_atom": 0.4, "mean_states_per_eV_per_atom_in_ranges_from_the_fermi_level": {"−1.5 to 0 eV": 1.23, "−0.3 to 0 eV": 0.25, "0 to 0.3 eV": 0.28, "0 to 1.5 eV": 0.1}, "shares_at_the_fermi_level_percent": {"F 2p": 67, "Cu 3d": 16, "Zn 3d": 14, "the rest": 2}, "states_at_the_fermi_level_per_eV_per_atom_of_its_element": {"Cu 3d": 0.77, "Zn 3d": 0.67, "F 2p": 0.4}}, "structure": {"cell": {"a": 6.762, "b": 7.089, "c": 6.234}, "sites": [["Na", "4k", 0, 0, 0.2477], ["Cu", "2b", 0.5, 0, 0], ["Zn", "2c", 0.5, 0, 0.5], ["F", "4g", 0.2329, 0, 0], ["F", "4h", 0.2289, 0, 0.5], ["F", "8n", 0, 0.325, 0.232]], "relaxed_in": "r²SCAN", "starting_structure": "a calculated one from the Alexandria database"}, "ground_state": {"method": "r²SCAN", "program": "our DFT code", "energy_above_hull_meV_per_atom": 48, "magnetic_order": "ferromagnetic", "kind_of_order_is_decided_in_this_method": false}, "notes_on_the_results": {"notes": ["Within 1.5 eV of the Fermi level the density of states, per eV and atom and averaged over about 0.1 eV, is highest (2.62) at −0.95 eV. It stays above half of that from −1.33 to −0.73 eV. Unaveraged, it is under 0.002, as in a gap or a very light band, from about +0.28 to +1.28 eV.", "The remaining notes are on the crystal's structure and ground state.", "The crystal's relaxation began in space group C2/m with 12 atoms in the primitive cell, and ended within 0.03 Å of the higher symmetry of space group Cmmm.", "The magnetic order is undecided, since the lowest states are too close to rank with confidence.", "The ground state's Fermi level lies about 0.2 eV below a gap of about 1.1 eV, with 1 hole between them for every 12 atoms."]}, "run_times": {"this_property": ["Our DFT code, r²SCAN single point with density of states (12 atoms, 294 k-points, 2,156-point k-mesh for the density of states, spin-polarised): 1.8 min on 16 vCPUs (Intel Xeon)."]}}